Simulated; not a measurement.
{"formula": "IrPt2Cu", "space_group": "R-3m", "property": "band gap", "method": {"name": "HSE06, without phonons or spin–orbit coupling", "program": "dft", "known_error": "In our tests HSE06 closed several narrow gaps, of up to 0.3 eV, and an optical one of 0.75 eV. A zero can also be false where the real crystal has a lower symmetry."}, "values": {"band_gap_eV": 0.0, "band_gap_with_spin_orbit_eV": null}, "structure": {"cell": {"a": 2.734, "c": 26.293}, "sites": [["Ir", "3a", 0, 0, 0], ["Pt", "6c", 0, 0, 0.2472], ["Cu", "3b", 0, 0, 0.5]], "relaxed_in": "r²SCAN", "starting_structure": "a calculated one from the Alexandria database"}, "ground_state": {"method": "r²SCAN", "program": "dft", "energy_above_hull_meV_per_atom": 106, "band_gap_eV": 0.0, "band_gap_with_spin_orbit_eV": 0.0, "magnetic_order": "none"}, "notes_on_the_results": {"notes": ["HSE06 with spin–orbit coupling wasn't run, since so plain a metal would have no gap with it either."]}, "run_times": {"this_property": ["HSE06 single point with band energies (4 atoms, 256 k-points, bands at 8 k-points): 8 s on 16 vCPUs (AMD EPYC)."]}}